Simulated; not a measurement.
{"material": "amorphous Nb₀.₇Al₀.₃O₂.₂ on GaP", "family": "amorphous insulators on silicon, germanium and other cubic channels", "design": {"channel": "GaP", "host": "Nb", "guest": "Al", "share": 0.3, "nitrogen": 0}, "what": "one periodic stack of amorphous Nb₀.₇Al₀.₃O₂.₂ and GaP(001), with two interfaces", "formula": "Al12Ga48Nb28O100P40", "method": "A stack is periodic, with two abrupt interfaces on GaP(001), and has no native oxide, interlayer, hydrogen or fixed charge. Both of the channel's faces end in Ga. The insulator has just enough extra anions to take the electrons of the faces' cut bonds. The insulator was melted and quenched between the faces by the learned potential PET-MAD, with every mass set to 25 u, under restraints that keep the channel whole, its back bonds free of anions, the anions apart and the film unpolarised. Then r²SCAN relaxed it for up to about eight steps at one k-point, with the channel's inner planes held, and lined up the two sides by the potentials at their atoms. The insulator's edges are medians over 6 cells of the glass alone, which PET-MAD quenched and r²SCAN relaxed. They are from PBE0 with 1/ε∞ of exact exchange, in one snapshot of PET-MAD's zero-point and 300 K vibrations. The channel's edges are HSE06's at r²SCAN's lattice, with the valence edge raised as spin–orbit coupling raises r²SCAN's. The code is our DFT code, but for the channel's lattice and spin–orbit shift and the glass's ε∞, which are VASP's.", "check_against_measurements": {"summary": "This method failed its check, against internal photoemission from one group on 12 channels and photoemission from seven groups on silicon. Between channels, a change in the insulator's conduction edge over the channel's valence edge was 0.68 eV off (root mean square), where 0.5 was allowed and predicting no change gives 0.70. A change of insulator was 0.69 eV off for electrons, against 0.64, and 0.87 for holes, against 0.92. Without silica, both were about twice as far off as predicting no change. Against internal photoemission, the conduction edges of insulators other than silica lay 0.5 eV too low on silicon, on average, and 0.5 eV too high on germanium. Barriers for holes were 0.7 eV too high on average, and Al₂O₃'s and HfO₂'s on silicon 0.9 to 2.3 eV too high. Nine of the alloy channels weren't compared, SiGe among them. The channel's gap, which the barrier for electrons subtracts, is unchecked, as are the density, the permittivity and the bonds.", "properties": {}}, "caveats": ["The potential feels no long-range field, and it sets where the ions near the interface end up, and so the interface's dipole. Melting eight pairs again in r²SCAN moved their mean barriers by up to 0.7 eV, and the standard errors leave that out.", "A stack has a gap if r²SCAN gives it over 0.3 eV at its one k-point. The others are averaged in, and the mean is unsound if they are the majority.", "By our own rule, a cell is partly crystallised if its cations' strongest Bragg peak is over half a perfect crystal's. Glassy ones have 0.15 to 0.4 of it, and some lie between.", "The hybrid's gaps of these glasses can miss those of real films by about 2 eV either way. Silica's is 9.9 eV against a measured 8.9 (Afanas'ev and Stesmans, 2000)."], "this_stack": {"electron_barrier_ev": 0.457, "hole_barrier_ev": 3.102, "r2scan_gap_at_one_k_point_ev": 1.63}, "mean_of_all_stacks": {"electron_barrier_ev": 0.518, "hole_barrier_ev": 3.042, "percent_with_a_gap": 100.0}, "partly_crystallised": false, "strongest_bragg_peak_of_the_cations": 0.233, "mean_atom_of_the_channel_faces": {"bonds_to_insulator_anions": 2.062, "bonds_to_insulator_cations": 0.062, "bonds_along_the_face": 0.0, "share_with_under_four_bonds": 0.0}, "largest_force_left_ev_angstrom": 0.067, "quench_ps": 13.8, "structure_from_learned_potential": {"lattice_angstrom": [[10.9, 0.0, 0.0], [0.0, 10.9, 0.0], [0.0, 0.0, 36.595]], "sites_fractional": [["Ga", 0.009, 0.0039, 0.3665], ["Ga", 0.2511, 0.2447, 0.3662], ["Ga", 0.9781, 0.4714, 0.368], ["Ga", 0.257, 0.775, 0.3714], ["Ga", 0.4853, 0.9703, 0.3765], ["Ga", 0.7545, 0.269, 0.3681], ["Ga", 0.5147, 0.5195, 0.3782], ["Ga", 0.7411, 0.7156, 0.3725], ["P", 0.1288, 0.3773, 0.3332], ["P", 0.3896, 0.1212, 0.3359], ["P", 0.1207, 0.8709, 0.3312], ["P", 0.3737, 0.6271, 0.3387], ["P", 0.6161, 0.3818, 0.3351], ["P", 0.8669, 0.123, 0.3347], ["P", 0.6301, 0.8693, 0.3391], ["P", 0.8733, 0.6143, 0.3322], ["Ga", 0.9992, 0.2479, 0.2975], ["Ga", 0.2535, 0.003, 0.298], ["Ga", 0.9954, 0.7444, 0.2965], ["Ga", 0.2548, 0.5069, 0.2984], ["Ga", 0.5018, 0.2508, 0.2978], ["Ga", 0.7444, 0.9952, 0.2985], ["Ga", 0.4993, 0.7496, 0.3], ["Ga", 0.7447, 0.4951, 0.2965], ["P", 0.125, 0.125, 0.2606], ["P", 0.375, 0.375, 0.2606], ["P", 0.125, 0.625, 0.2606], ["P", 0.375, 0.875, 0.2606], ["P", 0.625, 0.125, 0.2606], ["P", 0.875, 0.375, 0.2606], ["P", 0.625, 0.625, 0.2606], ["P", 0.875, 0.875, 0.2606], ["Ga", 0.0, 0.0, 0.2234], ["Ga", 0.25, 0.25, 0.2234], ["Ga", 0.0, 0.5, 0.2234], ["Ga", 0.25, 0.75, 0.2234], ["Ga", 0.5, 0.0, 0.2234], ["Ga", 0.75, 0.25, 0.2234], ["Ga", 0.5, 0.5, 0.2234], ["Ga", 0.75, 0.75, 0.2234], ["P", 0.125, 0.375, 0.1862], ["P", 0.375, 0.125, 0.1862], ["P", 0.125, 0.875, 0.1862], ["P", 0.375, 0.625, 0.1862], ["P", 0.625, 0.375, 0.1862], ["P", 0.875, 0.125, 0.1862], ["P", 0.625, 0.875, 0.1862], ["P", 0.875, 0.625, 0.1862], ["Ga", 0.0, 0.25, 0.1489], ["Ga", 0.25, 0.0, 0.1489], ["Ga", 0.0, 0.75, 0.1489], ["Ga", 0.25, 0.5, 0.1489], ["Ga", 0.5, 0.25, 0.1489], ["Ga", 0.75, 0.0, 0.1489], ["Ga", 0.5, 0.75, 0.1489], ["Ga", 0.75, 0.5, 0.1489], ["P", 0.125, 0.125, 0.1117], ["P", 0.375, 0.375, 0.1117], ["P", 0.125, 0.625, 0.1117], ["P", 0.375, 0.875, 0.1117], ["P", 0.625, 0.125, 0.1117], ["P", 0.875, 0.375, 0.1117], ["P", 0.625, 0.625, 0.1117], ["P", 0.875, 0.875, 0.1117], ["Ga", 0.9944, 0.9987, 0.0718], ["Ga", 0.253, 0.2496, 0.0754], ["Ga", 0.9982, 0.5008, 0.0768], ["Ga", 0.2512, 0.751, 0.0733], ["Ga", 0.5019, 0.0, 0.0729], ["Ga", 0.7469, 0.2506, 0.0724], ["Ga", 0.4981, 0.4999, 0.0744], ["Ga", 0.7465, 0.7623, 0.0729], ["P", 0.1246, 0.3769, 0.0415], ["P", 0.3815, 0.133, 0.0376], ["P", 0.1213, 0.8697, 0.0348], ["P", 0.3782, 0.6262, 0.0358], ["P", 0.608, 0.3668, 0.0367], ["P", 0.8699, 0.1287, 0.0304], ["P", 0.625, 0.89, 0.0297], ["P", 0.882, 0.6338, 0.0415], ["Ga", 0.0328, 0.2376, 0.0024], ["Ga", 0.2428, 0.015, 0.0054], ["Ga", 0.0313, 0.7067, 0.9993], ["Ga", 0.2442, 0.4977, 0.0022], ["Ga", 0.4699, 0.2589, 0.9889], ["Ga", 0.7176, 0.0501, 0.9874], ["Ga", 0.5218, 0.7299, 0.9978], ["Ga", 0.7429, 0.5078, 0.014], ["O", 0.8564, 0.466, 0.6897], ["Nb", 0.4431, 0.6033, 0.8397], ["O", 0.6308, 0.3399, 0.8072], ["O", 0.991, 0.9869, 0.7754], ["Nb", 0.1998, 0.782, 0.8653], ["Nb", 0.1178, 0.1226, 0.4305], ["O", 0.067, 0.9184, 0.6187], ["O", 0.9857, 0.3542, 0.6151], ["O", 0.8916, 0.1268, 0.6536], ["Nb", 0.0746, 0.9861, 0.5709], ["O", 0.2382, 0.4663, 0.7062], ["O", 0.5239, 0.0131, 0.4246], ["O", 0.7958, 0.0055, 0.7141], ["O", 0.1308, 0.5925, 0.9791], ["O", 0.8618, 0.7571, 0.7399], ["O", 0.7489, 0.9838, 0.5298], ["Nb", 0.1577, 0.0238, 0.7931], ["Nb", 0.2434, 0.3149, 0.5257], ["O", 0.0357, 0.7674, 0.883], ["O", 0.9407, 0.4819, 0.5415], ["O", 0.153, 0.7561, 0.4123], ["O", 0.731, 0.2465, 0.7029], ["O", 0.9913, 0.0357, 0.5279], ["Nb", 0.6933, 0.9443, 0.8967], ["Nb", 0.9206, 0.9202, 0.7333], ["O", 0.7138, 0.2295, 0.4167], ["Al", 0.9956, 0.4189, 0.7146], ["O", 0.9411, 0.7538, 0.9577], ["O", 0.0772, 0.4189, 0.8356], ["O", 0.8089, 0.4543, 0.4712], ["O", 0.521, 0.5866, 0.8848], ["O", 0.9192, 0.7294, 0.6638], ["O", 0.7642, 0.5761, 0.9213], ["Nb", 0.2652, 0.12, 0.7016], ["Nb", 0.8659, 0.5698, 0.5058], ["O", 0.9824, 0.5337, 0.906], ["O", 0.1578, 0.1426, 0.9827], ["O", 0.4619, 0.4443, 0.7539], ["O", 0.168, 0.7173, 0.6629], ["O", 0.6839, 0.8533, 0.5959], ["O", 0.3343, 0.947, 0.9679], ["Nb", 0.0063, 0.7003, 0.4287], ["Nb", 0.0027, 0.3236, 0.5652], ["O", 0.8048, 0.1872, 0.4836], ["Nb", 0.8471, 0.642, 0.7005], ["O", 0.9806, 0.3654, 0.7591], ["O", 0.4513, 0.9902, 0.5074], ["O", 0.4959, 0.7102, 0.9477], ["O", 0.3517, 0.8892, 0.3909], ["Al", 0.6416, 0.2727, 0.926], ["O", 0.8717, 0.7635, 0.4047], ["O", 0.0332, 0.5819, 0.7164], ["Al", 0.7454, 0.1133, 0.6791], ["Nb", 0.5255, 0.7301, 0.6874], ["O", 0.1294, 0.1254, 0.3771], ["O", 0.6872, 0.6717, 0.6828], ["Nb", 0.2021, 0.6355, 0.7055], ["O", 0.0462, 0.3096, 0.952], ["O", 0.7523, 0.0604, 0.8667], ["O", 0.5716, 0.0833, 0.8125], ["O", 0.0201, 0.5455, 0.4119], ["Nb", 0.4231, 0.0605, 0.4628], ["O", 0.503, 0.829, 0.6488], ["O", 0.278, 0.8594, 0.9025], ["O", 0.0019, 0.2413, 0.444], ["O", 0.3763, 0.0271, 0.8614], ["O", 0.5665, 0.4331, 0.6835], ["Nb", 0.9404, 0.3736, 0.8085], ["Nb", 0.833, 0.2944, 0.4465], ["O", 0.3766, 0.2489, 0.7029], ["O", 0.1788, 0.1213, 0.6572], ["O", 0.8246, 0.4938, 0.8103], ["O", 0.0405, 0.9123, 0.698], ["Nb", 0.7746, 0.8397, 0.5549], ["O", 0.7175, 0.5028, 0.7428], ["O", 0.3953, 0.183, 0.9446], ["Al", 0.8499, 0.1096, 0.5237], ["O", 0.3203, 0.3669, 0.976], ["O", 0.0854, 0.2609, 0.5174], ["O", 0.3516, 0.4624, 0.8325], ["O", 0.5962, 0.2438, 0.8804], ["O", 0.1536, 0.8811, 0.8252], ["O", 0.253, 0.7515, 0.7397], ["O", 0.1779, 0.112, 0.7445], ["Nb", 0.91, 0.6985, 0.9122], ["O", 0.9363, 0.8439, 0.5651], ["O", 0.4293, 0.4334, 0.4107], ["O", 0.4727, 0.002, 0.5878], ["Nb", 0.3621, 0.0092, 0.9221], ["Nb", 0.4636, 0.9503, 0.8282], ["Al", 0.3832, 0.0312, 0.5516], ["Nb", 0.9123, 0.4104, 0.9358], ["O", 0.216, 0.1125, 0.911], ["O", 0.3745, 0.7676, 0.833], ["O", 0.2296, 0.6136, 0.8681], ["O", 0.0139, 0.992, 0.4184], ["O", 0.5055, 0.8119, 0.7311], ["O", 0.0539, 0.3054, 0.6864], ["O", 0.2274, 0.3659, 0.8991], ["O", 0.245, 0.0527, 0.4589], ["Nb", 0.0295, 0.2106, 0.6451], ["O", 0.147, 0.1493, 0.8206], ["O", 0.6354, 0.6174, 0.3956], ["O", 0.9767, 0.6708, 0.4808], ["O", 0.0689, 0.1568, 0.5892], ["O", 0.1804, 0.4004, 0.5649], ["O", 0.6444, 0.6082, 0.9863], ["Nb", 0.669, 0.2064, 0.8359], ["O", 0.7851, 0.7952, 0.8914], ["O", 0.7594, 0.9853, 0.943], ["O", 0.4508, 0.2251, 0.4631], ["O", 0.3423, 0.1864, 0.5397], ["Al", 0.0504, 0.8268, 0.6563], ["Al", 0.3608, 0.8727, 0.7422], ["Nb", 0.229, 0.2575, 0.9377], ["O", 0.5865, 0.8746, 0.8541], ["O", 0.2495, 0.2584, 0.4172], ["Al", 0.2131, 0.4538, 0.8588], ["O", 0.5724, 0.5944, 0.8082], ["O", 0.756, 0.6818, 0.5261], ["O", 0.8447, 0.2393, 0.8246], ["O", 0.2312, 0.9638, 0.555], ["Al", 0.7078, 0.3988, 0.7056], ["O", 0.5309, 0.9843, 0.9164], ["O", 0.7986, 0.3069, 0.9158], ["Al", 0.5714, 0.9504, 0.6206], ["Nb", 0.5953, 0.5755, 0.933], ["O", 0.6441, 0.0463, 0.6502], ["O", 0.8534, 0.4377, 0.981], ["Al", 0.3617, 0.3458, 0.443], ["O", 0.396, 0.6156, 0.6897], ["Al", 0.6733, 0.4855, 0.7882], ["O", 0.3425, 0.9721, 0.7044], ["O", 0.8749, 0.3642, 0.3911], ["O", 0.2917, 0.4006, 0.4834], ["Nb", 0.4188, 0.4238, 0.7092], ["O", 0.3439, 0.9586, 0.7829], ["O", 0.5647, 0.4084, 0.9414], ["O", 0.625, 0.1859, 0.9679], ["O", 0.862, 0.2373, 0.5534]]}, "structure_after_r2scan": {"lattice_angstrom": [[10.9, 0.0, 0.0], [0.0, 10.9, 0.0], [0.0, 0.0, 36.595]], "sites_fractional": [["Ga", 0.0094, 0.005, 0.368], ["Ga", 0.2513, 0.2444, 0.3668], ["Ga", 0.9762, 0.4702, 0.369], ["Ga", 0.258, 0.7767, 0.3729], ["Ga", 0.4864, 0.9706, 0.3769], ["Ga", 0.7545, 0.2665, 0.3686], ["Ga", 0.5162, 0.5212, 0.3799], ["Ga", 0.7424, 0.7172, 0.3731], ["P", 0.1287, 0.3779, 0.334], ["P", 0.39, 0.1211, 0.3363], ["P", 0.1206, 0.8708, 0.3325], ["P", 0.3736, 0.6273, 0.34], ["P", 0.6157, 0.382, 0.3362], ["P", 0.8682, 0.1225, 0.3352], ["P", 0.6308, 0.8695, 0.3393], ["P", 0.8733, 0.6141, 0.3327], ["Ga", 0.9998, 0.2483, 0.2978], ["Ga", 0.2528, 0.0025, 0.2984], ["Ga", 0.9961, 0.7448, 0.2969], ["Ga", 0.2551, 0.5072, 0.2987], ["Ga", 0.502, 0.2511, 0.298], ["Ga", 0.745, 0.9953, 0.2985], ["Ga", 0.4991, 0.749, 0.3004], ["Ga", 0.7444, 0.4948, 0.2969], ["P", 0.125, 0.125, 0.2606], ["P", 0.375, 0.375, 0.2606], ["P", 0.125, 0.625, 0.2606], ["P", 0.375, 0.875, 0.2606], ["P", 0.625, 0.125, 0.2606], ["P", 0.875, 0.375, 0.2606], ["P", 0.625, 0.625, 0.2606], ["P", 0.875, 0.875, 0.2606], ["Ga", 0.0, 0.0, 0.2234], ["Ga", 0.25, 0.25, 0.2234], ["Ga", 0.0, 0.5, 0.2234], ["Ga", 0.25, 0.75, 0.2234], ["Ga", 0.5, 0.0, 0.2234], ["Ga", 0.75, 0.25, 0.2234], ["Ga", 0.5, 0.5, 0.2234], ["Ga", 0.75, 0.75, 0.2234], ["P", 0.125, 0.375, 0.1862], ["P", 0.375, 0.125, 0.1862], ["P", 0.125, 0.875, 0.1862], ["P", 0.375, 0.625, 0.1862], ["P", 0.625, 0.375, 0.1862], ["P", 0.875, 0.125, 0.1862], ["P", 0.625, 0.875, 0.1862], ["P", 0.875, 0.625, 0.1862], ["Ga", 0.0, 0.25, 0.1489], ["Ga", 0.25, 0.0, 0.1489], ["Ga", 0.0, 0.75, 0.1489], ["Ga", 0.25, 0.5, 0.1489], ["Ga", 0.5, 0.25, 0.1489], ["Ga", 0.75, 0.0, 0.1489], ["Ga", 0.5, 0.75, 0.1489], ["Ga", 0.75, 0.5, 0.1489], ["P", 0.125, 0.125, 0.1117], ["P", 0.375, 0.375, 0.1117], ["P", 0.125, 0.625, 0.1117], ["P", 0.375, 0.875, 0.1117], ["P", 0.625, 0.125, 0.1117], ["P", 0.875, 0.375, 0.1117], ["P", 0.625, 0.625, 0.1117], ["P", 0.875, 0.875, 0.1117], ["Ga", 0.9952, 0.9984, 0.072], ["Ga", 0.2528, 0.2492, 0.0757], ["Ga", 0.9988, 0.5005, 0.077], ["Ga", 0.252, 0.7502, 0.0736], ["Ga", 0.5024, 0.9989, 0.0731], ["Ga", 0.7481, 0.2489, 0.0726], ["Ga", 0.4991, 0.4991, 0.0746], ["Ga", 0.7467, 0.7617, 0.0731], ["P", 0.1249, 0.3762, 0.0416], ["P", 0.3817, 0.1319, 0.0382], ["P", 0.1224, 0.8694, 0.0351], ["P", 0.3793, 0.6249, 0.0359], ["P", 0.6089, 0.365, 0.0369], ["P", 0.8721, 0.1278, 0.0306], ["P", 0.6256, 0.888, 0.0299], ["P", 0.8834, 0.6341, 0.0418], ["Ga", 0.0334, 0.238, 0.0022], ["Ga", 0.2435, 0.0144, 0.0057], ["Ga", 0.0337, 0.7065, 0.0], ["Ga", 0.2454, 0.4958, 0.0027], ["Ga", 0.4727, 0.2556, 0.9902], ["Ga", 0.7197, 0.0464, 0.9887], ["Ga", 0.5232, 0.7271, 0.998], ["Ga", 0.747, 0.5043, 0.0147], ["O", 0.8677, 0.45, 0.6909], ["Nb", 0.462, 0.6053, 0.8395], ["O", 0.6438, 0.3364, 0.8107], ["O", 0.0006, 0.9768, 0.7739], ["Nb", 0.2021, 0.7813, 0.8659], ["Nb", 0.1223, 0.1249, 0.4316], ["O", 0.0766, 0.9002, 0.6181], ["O", 0.9899, 0.339, 0.6148], ["O", 0.8966, 0.1152, 0.655], ["Nb", 0.0817, 0.9726, 0.5707], ["O", 0.2479, 0.4531, 0.7105], ["O", 0.5294, 0.0091, 0.4251], ["O", 0.8031, 0.9907, 0.7146], ["O", 0.1325, 0.5922, 0.98], ["O", 0.8789, 0.742, 0.7404], ["O", 0.7536, 0.9733, 0.5312], ["Nb", 0.1654, 0.0191, 0.7922], ["Nb", 0.2531, 0.304, 0.5277], ["O", 0.0363, 0.7771, 0.8838], ["O", 0.9486, 0.4703, 0.5412], ["O", 0.1552, 0.7566, 0.4142], ["O", 0.7331, 0.2328, 0.7039], ["O", 0.9969, 0.0226, 0.5282], ["Nb", 0.6955, 0.9375, 0.8984], ["Nb", 0.9312, 0.9067, 0.7326], ["O", 0.7154, 0.2199, 0.4168], ["Al", 0.0102, 0.4026, 0.7148], ["O", 0.9454, 0.7541, 0.9582], ["O", 0.0901, 0.4116, 0.8359], ["O", 0.8079, 0.4441, 0.4727], ["O", 0.5402, 0.5882, 0.8844], ["O", 0.9318, 0.7119, 0.6642], ["O", 0.7769, 0.5651, 0.9258], ["Nb", 0.2713, 0.1086, 0.6999], ["Nb", 0.8678, 0.5593, 0.5062], ["O", 0.9898, 0.5354, 0.907], ["O", 0.1586, 0.1418, 0.9829], ["O", 0.4726, 0.4185, 0.754], ["O", 0.179, 0.7014, 0.6641], ["O", 0.6919, 0.8403, 0.5976], ["O", 0.3368, 0.9438, 0.9688], ["Nb", 0.0071, 0.701, 0.4292], ["Nb", 0.0084, 0.3132, 0.5642], ["O", 0.8134, 0.1754, 0.483], ["Nb", 0.8609, 0.6261, 0.7013], ["O", 0.992, 0.3492, 0.7594], ["O", 0.4566, 0.9847, 0.5076], ["O", 0.5012, 0.706, 0.9479], ["O", 0.3519, 0.8923, 0.3926], ["Al", 0.6475, 0.2695, 0.9278], ["O", 0.874, 0.7661, 0.4053], ["O", 0.0443, 0.5664, 0.7173], ["Al", 0.7509, 0.0995, 0.68], ["Nb", 0.5354, 0.715, 0.6885], ["O", 0.1304, 0.1263, 0.3783], ["O", 0.6992, 0.6618, 0.6858], ["Nb", 0.2139, 0.6227, 0.707], ["O", 0.0527, 0.3136, 0.9525], ["O", 0.7593, 0.0503, 0.868], ["O", 0.5821, 0.0801, 0.8137], ["O", 0.0205, 0.5469, 0.4122], ["Nb", 0.4268, 0.0547, 0.4628], ["O", 0.5111, 0.8144, 0.6504], ["O", 0.2802, 0.8589, 0.903], ["O", 0.0074, 0.2458, 0.4447], ["O", 0.3849, 0.0246, 0.8616], ["O", 0.5782, 0.4287, 0.6846], ["Nb", 0.9549, 0.3614, 0.809], ["Nb", 0.8345, 0.2865, 0.4461], ["O", 0.384, 0.2363, 0.6996], ["O", 0.1829, 0.1041, 0.6561], ["O", 0.8417, 0.4842, 0.811], ["O", 0.0508, 0.8998, 0.6972], ["Nb", 0.7782, 0.8278, 0.5555], ["O", 0.73, 0.4887, 0.7441], ["O", 0.3988, 0.179, 0.9463], ["Al", 0.8557, 0.0968, 0.5228], ["O", 0.3231, 0.3636, 0.977], ["O", 0.0962, 0.2443, 0.5195], ["O", 0.3616, 0.4705, 0.8352], ["O", 0.6045, 0.2357, 0.8824], ["O", 0.1617, 0.879, 0.8247], ["O", 0.2607, 0.7417, 0.7409], ["O", 0.1876, 0.1049, 0.7435], ["Nb", 0.9173, 0.6977, 0.9128], ["O", 0.9395, 0.8317, 0.5655], ["O", 0.437, 0.4377, 0.4145], ["O", 0.4792, 0.9857, 0.5884], ["Nb", 0.3652, 0.0083, 0.9233], ["Nb", 0.4712, 0.9486, 0.8281], ["Al", 0.3911, 0.0206, 0.5519], ["Nb", 0.9141, 0.4129, 0.9372], ["O", 0.2219, 0.1125, 0.9114], ["O", 0.3821, 0.7623, 0.8345], ["O", 0.2207, 0.6142, 0.8702], ["O", 0.0164, 0.9961, 0.4201], ["O", 0.5121, 0.7991, 0.7317], ["O", 0.0673, 0.2909, 0.6857], ["O", 0.2362, 0.3667, 0.9002], ["O", 0.2483, 0.0542, 0.4606], ["Nb", 0.0344, 0.1964, 0.6441], ["O", 0.1487, 0.1455, 0.8191], ["O", 0.6366, 0.6205, 0.3967], ["O", 0.9741, 0.6629, 0.4814], ["O", 0.073, 0.1407, 0.5901], ["O", 0.1862, 0.3878, 0.5668], ["O", 0.6472, 0.6055, 0.9874], ["Nb", 0.6805, 0.1995, 0.8382], ["O", 0.7771, 0.7815, 0.8953], ["O", 0.7619, 0.982, 0.9442], ["O", 0.4546, 0.2192, 0.4642], ["O", 0.3522, 0.1783, 0.5436], ["Al", 0.0616, 0.8105, 0.6561], ["Al", 0.3683, 0.8641, 0.7422], ["Nb", 0.232, 0.2577, 0.9387], ["O", 0.5901, 0.8702, 0.8545], ["O", 0.2555, 0.2574, 0.418], ["Al", 0.2208, 0.4556, 0.8603], ["O", 0.5877, 0.5909, 0.8068], ["O", 0.7585, 0.6682, 0.5282], ["O", 0.857, 0.2324, 0.8273], ["O", 0.2388, 0.9534, 0.5551], ["Al", 0.7173, 0.3862, 0.7069], ["O", 0.5336, 0.9784, 0.9174], ["O", 0.8048, 0.303, 0.9182], ["Al", 0.5785, 0.9358, 0.6213], ["Nb", 0.6044, 0.573, 0.9341], ["O", 0.6485, 0.0323, 0.6515], ["O", 0.8603, 0.4281, 0.9838], ["Al", 0.3676, 0.3422, 0.4444], ["O", 0.4031, 0.6019, 0.6917], ["Al", 0.6899, 0.477, 0.7898], ["O", 0.3496, 0.9614, 0.7041], ["O", 0.8731, 0.3628, 0.3924], ["O", 0.2973, 0.3914, 0.4858], ["Nb", 0.4283, 0.4084, 0.7092], ["O", 0.3525, 0.9526, 0.7824], ["O", 0.5704, 0.4067, 0.942], ["O", 0.6286, 0.1831, 0.9694], ["O", 0.8699, 0.2234, 0.5531]]}, "definitions": "The barrier for holes is the channel's valence edge less the insulator's, and that for electrons is the insulator's conduction edge less the channel's. By our own rule, the glass's valence edge passes over one filled level for every 20 anions, which in oxides usually puts it 0.2 to 0.7 eV under the highest, and with nitrogen can put it further. Its conduction edge passes over up to as many empty levels that are spread over fewer than ten atoms.", "run_times": ["r²SCAN and HSE06 on the channel's crystal in our DFT code (8 atoms): 15 s on 16 vCPUs (AMD EPYC).", "melt, quench and vibrations of the glass with PET-MAD, 6 runs (96 atoms): 1,932 to 2,363 s each on 4 vCPUs (AMD EPYC).", "r²SCAN relaxation of the glass in our DFT code, 6 runs (96 atoms): 235 to 810 s each on 16 vCPUs (AMD EPYC, Intel Xeon).", "levels of the glass in our DFT code, once with HSE06 and twice with dielectric-dependent PBE0, 6 runs (96 atoms): 204 to 432 s each on 16 vCPUs (AMD EPYC, Intel Xeon).", "melt and quench of the insulator on the channel with PET-MAD, 10 runs (228 atoms): 553 to 1,357 s each on 16 vCPUs (AMD EPYC, Intel Xeon).", "r²SCAN relaxation of the stack in our DFT code, 10 runs (228 atoms): 189 to 453 s each on 16 vCPUs (AMD EPYC, Intel Xeon)."]}